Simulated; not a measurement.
{"formula": "RbPdInF6", "space_group": "C2", "property": "effective masses", "method": {"name": "r²SCAN without spin–orbit coupling or phonons, as the bare bands' conductivity masses, averaged over each edge's carriers at 300 K", "program": "The DFT code and BoltzTraP2 26.3.1"}, "notes": ["A carrier's mass is the harmonic mean over directions.", "The distance to the next band is the least at one k-point, among the states within 0.1 eV of the edge.", "A density-of-states mass gives the effective density of states at 300 K, and can lie under the conductivity mass where a band isn't parabolic.", "Spin–orbit coupling on its heavy atoms can change the masses markedly.", "Values are capped at 50 mₑ. A heavier mass is only rough, and the interpolation's noise can make it far too light.", "Coordinates of k are in the reciprocal axes of the conventional cell.", "The remaining notes are on the crystal's structure and ground state.", "In our tests on compounds of Rh, Ir, Pd, Pt or Au with oxygen or a halogen, the gap in r²SCAN was typically 30 to 50% narrower than HSE06's, which may itself be too wide."], "caution": "Some of these results are doubtful; see the notes after them.", "values": {"electron_mass_mₑ": "over 50", "electron_masses_by_direction_mₑ": {"at 2° from [101]": 29, "along b": "over 50", "at 3° from [10−1]": "over 50"}, "electron_density_of_states_mass_mₑ": 33, "effective_density_of_conduction_states_at_300_K_per_cm3": 4.8e+21, "conduction_bottom_at": "zone-boundary point k = (0, 1, 0.5)", "distance_to_the_next_conduction_band_eV": 1.51, "hole_mass_mₑ": 32, "hole_masses_by_direction_mₑ": {"at 18° from a": 18, "along b": 37, "at 18° from the normal to the ab plane": "over 50"}, "hole_density_of_states_mass_mₑ": 16, "effective_density_of_valence_states_at_300_K_per_cm3": 1.6e+21, "valence_top_at": "zone-boundary point k = (0, 0, 0.5)", "distance_to_the_next_valence_band_eV": 0.56}, "structure": {"cell": {"a": 6.104, "b": 9.312, "c": 6.051, "beta": 95.24}, "sites": [["Rb", "2a", 0, 0, 0], ["Pd", "2b", 0, 0.6956, 0.5], ["In", "2b", 0, 0.3489, 0.5], ["F", "4c", 0.1368, 0.2319, 0.753], ["F", "4c", 0.1569, 0.5345, 0.6589], ["F", "4c", 0.193, 0.8453, 0.6536]], "relaxed_in": "r²SCAN", "starting_structure": "a calculated one from the Alexandria database"}, "ground_state": {"method": "r²SCAN", "program": "dft", "energy_above_hull_meV_per_atom": 105, "magnetic_order": "none"}, "notes_on_the_results": {"notes": ["Electrons, whose edge lies at the zone-boundary point k = (0, 1, 0.5): 28.8 mₑ at 2° from [101], 100 along b and 340 at 3° from [10−1], with a harmonic mean of 63. Their density-of-states mass, with all bands and valleys, is 33.2 mₑ. At the edge's own wavevector, the next band lies 3.11 eV higher. Among the states within 0.1 eV of the edge, that vertical distance falls to about 1.51 eV.", "Holes, whose edge lies at the zone-boundary point k = (0, 0, 0.5): 18.0 mₑ at 18° from a, 37.1 along b and 100 at 18° from the normal to the ab plane, with a harmonic mean of 32.5. Their density-of-states mass, with all bands and valleys, is 16.3 mₑ. At the edge's own wavevector, the next band lies 0.69 eV lower. Among the states within 0.1 eV of the edge, that vertical distance falls to about 0.56 eV.", "The gap of these bands, 1.62 eV, is well under HSE06's with spin–orbit coupling, 3.56, so their edges may be other states than the real ones, or have other shapes."], "on_the_method": {"known_error": "We have no test on bands as narrow as its electrons' and holes', whose masses depend strongly on the functional, and whose real carriers often hop as small polarons."}}, "run_times": {"this_property": ["r²SCAN single point with band energies, 3 runs (9 atoms, 60 k-points): from 9 s (bands at 49 k-points) to 11 s (bands at 90 k-points) on 4 vCPUs, summing to 30 s.", "r²SCAN single point with band energies, 2 runs (9 atoms, 60 k-points, bands at 320 k-points): 15 s each on 16 vCPUs (Intel Xeon).", "BoltzTraP2, band interpolation and Boltzmann transport (9 atoms, 2 bands, 99 irreducible k-points): 2 s on 4 vCPUs (AMD EPYC).", "Together these used 10 vCPU-minutes."]}}